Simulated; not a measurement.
{"formula": "Y2Rh2Ga", "space_group": "C2/c", "property": "optical response and colour of a metal", "method": {"name": "r²SCAN", "program": "dft", "known_error": "In our tests on 21 metals, its reflectance near 633 nm missed the measured one by 4 percentage points in the median, but by 19 to 28 in copper, TiN and AuAl₂, and in an earlier test by 38 in VN."}, "notes": ["The spectrum is that of independent particles, without local fields or spin–orbit coupling. The free electrons' damping isn't calculated, but taken as 0.1 eV. The transitions between bands are smeared by 0.1 eV, and their lifetimes, which would smooth peaks and dips, are left out.", "A reflectance is a flat surface's at normal incidence, and the colour is that of its mirror reflection in daylight. They and ε are means over polarisations. The film is free-standing and has that mean ε, and the sunlight is AM1.5G. The sphere is far smaller than the wavelength, and a value for a range is a mean over photon energy.", "The lowest plasmon is taken as the first energy at which ε₁ rises through zero with an ε₂ under 2, or under 5 if that zero is sharp. The strongest peak of energy loss can lie far higher. Over 8 eV ε₁ often grazes zero, so the plasmon can be many eV wide, and another zero could have counted. Its energy hasn't been tested against measurement."], "caution": "The crystal's structure or ground state is in some doubt; see the notes after the results.", "values": {"unscreened_plasma_energy_of_free_electrons_eV": 2.46, "least_unscreened_plasma_energy_over_polarisations_eV": 1.75, "polarisation_of_plasmon_and_onset": "in the direction in which the crystal conducts best", "lowest_plasmon_eV": 12.38, "interband_onset_eV": null, "reflectance_percent": {"450 nm": 49, "550 nm": 51, "633 nm": 52, "650 nm": 53}, "permittivity_at_633_nm": {"ε1": -0.12, "ε2": 18}, "interband_ε2": {"0.5 eV": 79, "0.75 eV": 49, "1 eV": 40, "1.25 eV": 29, "1.5 eV": 24, "2 eV": 17, "3 eV": 15, "5 eV": 6.8}, "plasmonic_quality_−ε1/ε2_at_633_nm": 0.01, "colour_CIELAB": {"L*": 77, "a*": 0, "b*": 1, "C*": 1}, "sunlight_absorbed_by_an_opaque_piece_percent": 43, "daylight_through_a_10_nm_film_percent": 27, "width_of_hyperbolic_range_eV": 0.0, "absorption_of_a_small_sphere_in_water_um2_per_um3": {"400 to 700 nm": 16, "700 to 1350 nm": 5.1}, "mean_interband_ε2_from_800_to_2500_nm": 41}, "structure": {"cell": {"a": 10.084, "b": 5.403, "c": 7.574, "beta": 104.52}, "sites": [["Y", "8f", 0.1462, 0.1498, 0.149], ["Rh", "8f", 0.1321, 0.3619, 0.5062], ["Ga", "4e", 0, 0.6442, 0.25]], "relaxed_in": "r²SCAN", "starting_structure": "a calculated one from the Alexandria database"}, "ground_state": {"method": "r²SCAN", "program": "dft", "energy_above_hull_meV_per_atom": 6, "magnetic_order": "none"}, "notes_on_the_results": {"notes": ["The free electrons' plasma energy is 2.46 eV (3.1 nearly perpendicular to the ab plane, 2.4 along b and 1.7 at 7° from a). The plasmon is given for light polarised in the direction in which the crystal conducts best. With the transitions between bands, the lowest plasmon lies at 12.38 eV, where that polarisation's ε₁ rises through zero and ε₂, with the free electrons' part, is 1.2.", "For light polarised in the direction in which the crystal conducts best, the ε₂ of the transitions between bands is already over 1 at 0.3 eV, the lowest energy that is looked at, so no onset is given. A clear window, in which it stays under 1 just above the plasmon, is looked for only where the plasmon lies under 5 eV.", "At 633 nm, by axis, ε is −5.2 + 18i at 14° from c, 1.4 + 15i along b and 3.4 + 20i at 28° from a. Depending on the polarisation, the reflectance runs from 47 to 58%, a contrast of 11 points.", "The absorption of a small sphere of it in water has no strong, clear peak between 0.5 and 5 eV, but rises to 70 μm² per μm³ by 5 eV. The sphere's plasmon needs ε₁ near −3.5 and a small ε₂.", "From 0.3 eV, the lowest energy that is looked at, to 3.23 eV, ε₁ is negative for one polarisation and positive for another, and that is the widest of several such stretches. But to count as hyperbolic it has to be larger in size than ε₂ in both, and no such range is 0.05 eV wide. Within that stretch it comes nearest at 0.92 eV, where ε is −22 + 57i at 7° from c and 12 + 36i nearly perpendicular to the bc plane.", "The remaining notes are on the crystal's structure and ground state.", "The crystal lies 6 meV per atom above another structure of this formula, one built by analogy with a form of Y₂Co₂Ga, in space group Immm."]}, "run_times": {"this_property": ["r²SCAN single point with independent-particle optics (10 atoms, 300 k-points, 150-point k-mesh for the optics, 168 bands, k·p interpolation between the k-points): 54 s on 16 vCPUs (AMD EPYC)."]}}